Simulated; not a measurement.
{"material": "amorphous Ga₂O₃ on GaP", "family": "amorphous insulators on silicon, germanium and other cubic channels", "design": {"channel": "GaP", "host": "Ga", "guest": null, "share": 0.1, "nitrogen": 0}, "what": "one periodic stack of amorphous Ga₂O₃ and GaP(001), with two interfaces", "formula": "Ga106O99P40", "method": "A stack is periodic, with two abrupt interfaces on GaP(001), and has no native oxide, interlayer, hydrogen or fixed charge. Both of the channel's faces end in Ga. The insulator has just enough extra anions to take the electrons of the faces' cut bonds. The insulator was melted and quenched between the faces by the learned potential PET-MAD, with every mass set to 25 u, under restraints that keep the channel whole, its back bonds free of anions, the anions apart and the film unpolarised. Then r²SCAN relaxed it for up to about eight steps at one k-point, with the channel's inner planes held, and lined up the two sides by the potentials at their atoms. The insulator's edges are medians over 6 cells of the glass alone, which PET-MAD quenched and r²SCAN relaxed. They are from PBE0 with 1/ε∞ of exact exchange, in one snapshot of PET-MAD's zero-point and 300 K vibrations. The channel's edges are HSE06's at r²SCAN's lattice, with the valence edge raised as spin–orbit coupling raises r²SCAN's. The code is our DFT code, but for the channel's lattice and spin–orbit shift and the glass's ε∞, which are VASP's.", "check_against_measurements": {"summary": "This method failed its check, against internal photoemission from one group on 12 channels and photoemission from seven groups on silicon. Between channels, a change in the insulator's conduction edge over the channel's valence edge was 0.68 eV off (root mean square), where 0.5 was allowed and predicting no change gives 0.70. A change of insulator was 0.69 eV off for electrons, against 0.64, and 0.87 for holes, against 0.92. Without silica, both were about twice as far off as predicting no change. Against internal photoemission, the conduction edges of insulators other than silica lay 0.5 eV too low on silicon, on average, and 0.5 eV too high on germanium. Barriers for holes were 0.7 eV too high on average, and Al₂O₃'s and HfO₂'s on silicon 0.9 to 2.3 eV too high. Nine of the alloy channels weren't compared, SiGe among them. The channel's gap, which the barrier for electrons subtracts, is unchecked, as are the density, the permittivity and the bonds.", "properties": {}}, "caveats": ["The potential feels no long-range field, and it sets where the ions near the interface end up, and so the interface's dipole. Melting eight pairs again in r²SCAN moved their mean barriers by up to 0.7 eV, and the standard errors leave that out.", "A stack has a gap if r²SCAN gives it over 0.3 eV at its one k-point. The others are averaged in, and the mean is unsound if they are the majority.", "By our own rule, a cell is partly crystallised if its cations' strongest Bragg peak is over half a perfect crystal's. Glassy ones have 0.15 to 0.4 of it, and some lie between.", "The hybrid's gaps of these glasses can miss those of real films by about 2 eV either way. Silica's is 9.9 eV against a measured 8.9 (Afanas'ev and Stesmans, 2000)."], "this_stack": {"electron_barrier_ev": -0.063, "hole_barrier_ev": 2.512, "r2scan_gap_at_one_k_point_ev": 1.837}, "mean_of_all_stacks": {"electron_barrier_ev": -0.652, "hole_barrier_ev": 3.101, "percent_with_a_gap": 100.0}, "partly_crystallised": false, "strongest_bragg_peak_of_the_cations": 0.197, "mean_atom_of_the_channel_faces": {"bonds_to_insulator_anions": 2.0, "bonds_to_insulator_cations": 0.312, "bonds_along_the_face": 0.0, "share_with_under_four_bonds": 0.062}, "largest_force_left_ev_angstrom": 0.046, "quench_ps": 14.7, "structure_from_learned_potential": {"lattice_angstrom": [[10.9, 0.0, 0.0], [0.0, 10.9, 0.0], [0.0, 0.0, 31.847]], "sites_fractional": [["Ga", 0.0033, 0.0098, 0.4382], ["Ga", 0.2663, 0.2548, 0.4307], ["Ga", 0.0351, 0.5177, 0.4224], ["Ga", 0.2511, 0.7409, 0.4289], ["Ga", 0.5164, 0.9994, 0.4357], ["Ga", 0.7478, 0.2424, 0.4193], ["Ga", 0.4835, 0.4734, 0.4311], ["Ga", 0.7809, 0.7579, 0.4286], ["P", 0.1405, 0.3732, 0.3841], ["P", 0.3833, 0.1181, 0.3894], ["P", 0.1281, 0.8818, 0.3903], ["P", 0.3789, 0.6166, 0.3868], ["P", 0.624, 0.3789, 0.3839], ["P", 0.889, 0.1219, 0.386], ["P", 0.6299, 0.868, 0.3899], ["P", 0.8838, 0.6226, 0.3842], ["Ga", 0.0061, 0.2524, 0.3429], ["Ga", 0.2516, 0.0013, 0.3453], ["Ga", 0.0059, 0.7583, 0.3438], ["Ga", 0.2553, 0.5021, 0.3413], ["Ga", 0.4987, 0.2463, 0.3433], ["Ga", 0.752, 0.9975, 0.3445], ["Ga", 0.5025, 0.748, 0.3448], ["Ga", 0.7513, 0.5028, 0.3419], ["P", 0.125, 0.125, 0.2995], ["P", 0.375, 0.375, 0.2995], ["P", 0.125, 0.625, 0.2995], ["P", 0.375, 0.875, 0.2995], ["P", 0.625, 0.125, 0.2995], ["P", 0.875, 0.375, 0.2995], ["P", 0.625, 0.625, 0.2995], ["P", 0.875, 0.875, 0.2995], ["Ga", 0.0, 0.0, 0.2567], ["Ga", 0.25, 0.25, 0.2567], ["Ga", 0.0, 0.5, 0.2567], ["Ga", 0.25, 0.75, 0.2567], ["Ga", 0.5, 0.0, 0.2567], ["Ga", 0.75, 0.25, 0.2567], ["Ga", 0.5, 0.5, 0.2567], ["Ga", 0.75, 0.75, 0.2567], ["P", 0.125, 0.375, 0.2139], ["P", 0.375, 0.125, 0.2139], ["P", 0.125, 0.875, 0.2139], ["P", 0.375, 0.625, 0.2139], ["P", 0.625, 0.375, 0.2139], ["P", 0.875, 0.125, 0.2139], ["P", 0.625, 0.875, 0.2139], ["P", 0.875, 0.625, 0.2139], ["Ga", 0.0, 0.25, 0.1711], ["Ga", 0.25, 0.0, 0.1711], ["Ga", 0.0, 0.75, 0.1711], ["Ga", 0.25, 0.5, 0.1711], ["Ga", 0.5, 0.25, 0.1711], ["Ga", 0.75, 0.0, 0.1711], ["Ga", 0.5, 0.75, 0.1711], ["Ga", 0.75, 0.5, 0.1711], ["P", 0.125, 0.125, 0.1283], ["P", 0.375, 0.375, 0.1283], ["P", 0.125, 0.625, 0.1283], ["P", 0.375, 0.875, 0.1283], ["P", 0.625, 0.125, 0.1283], ["P", 0.875, 0.375, 0.1283], ["P", 0.625, 0.625, 0.1283], ["P", 0.875, 0.875, 0.1283], ["Ga", 0.0069, 0.9987, 0.0831], ["Ga", 0.2504, 0.2448, 0.0805], ["Ga", 0.9998, 0.5009, 0.0869], ["Ga", 0.2507, 0.7505, 0.087], ["Ga", 0.5011, 0.0043, 0.0822], ["Ga", 0.7498, 0.2474, 0.0851], ["Ga", 0.5034, 0.4959, 0.0893], ["Ga", 0.7491, 0.7535, 0.0868], ["P", 0.1215, 0.3857, 0.0391], ["P", 0.3804, 0.12, 0.0315], ["P", 0.1339, 0.8658, 0.0402], ["P", 0.3868, 0.627, 0.0495], ["P", 0.6231, 0.3788, 0.046], ["P", 0.8764, 0.1244, 0.0393], ["P", 0.6406, 0.8851, 0.0419], ["P", 0.8694, 0.6223, 0.0468], ["Ga", 0.9477, 0.3012, 0.0063], ["Ga", 0.2888, 0.9455, 0.9929], ["Ga", 0.985, 0.7448, 0.004], ["Ga", 0.2657, 0.5173, 0.0046], ["Ga", 0.4965, 0.2859, 0.9959], ["Ga", 0.7803, 0.9792, 0.9918], ["Ga", 0.5249, 0.7385, 0.0086], ["Ga", 0.7398, 0.5093, 0.002], ["O", 0.1479, 0.3574, 0.5991], ["O", 0.3809, 0.3982, 0.7507], ["Ga", 0.1597, 0.0053, 0.8973], ["Ga", 0.1252, 0.1405, 0.7051], ["O", 0.3179, 0.6754, 0.8077], ["O", 0.5094, 0.9975, 0.7523], ["O", 0.1221, 0.7161, 0.7053], ["O", 0.3371, 0.6206, 0.695], ["Ga", 0.0063, 0.2556, 0.599], ["O", 0.5111, 0.0296, 0.6752], ["O", 0.8044, 0.3787, 0.6815], ["O", 0.4956, 0.5003, 0.8299], ["O", 0.7528, 0.451, 0.5377], ["O", 0.2202, 0.6245, 0.9611], ["Ga", 0.0365, 0.367, 0.7801], ["O", 0.772, 0.1111, 0.6759], ["Ga", 0.2898, 0.0481, 0.5877], ["Ga", 0.0889, 0.8506, 0.7393], ["O", 0.8827, 0.316, 0.8103], ["Ga", 0.3222, 0.7439, 0.9327], ["O", 0.842, 0.3923, 0.976], ["O", 0.169, 0.4967, 0.7748], ["Ga", 0.8865, 0.0598, 0.5469], ["Ga", 0.3724, 0.9824, 0.7154], ["Ga", 0.3338, 0.5028, 0.7987], ["O", 0.758, 0.6431, 0.5827], ["Ga", 0.4524, 0.8343, 0.5069], ["O", 0.3003, 0.1443, 0.7163], ["Ga", 0.0794, 0.5809, 0.508], ["O", 0.3677, 0.8238, 0.4576], ["O", 0.3995, 0.3507, 0.6628], ["Ga", 0.7786, 0.946, 0.6661], ["O", 0.1722, 0.9298, 0.8442], ["O", 0.0426, 0.7474, 0.7873], ["Ga", 0.963, 0.8098, 0.9188], ["Ga", 0.4827, 0.0517, 0.8062], ["O", 0.6754, 0.417, 0.77], ["Ga", 0.8376, 0.5953, 0.8786], ["O", 0.202, 0.5833, 0.5479], ["O", 0.3356, 0.882, 0.6676], ["Ga", 0.4616, 0.1872, 0.6571], ["O", 0.2231, 0.9082, 0.9406], ["Ga", 0.1063, 0.5258, 0.5956], ["O", 0.8957, 0.8645, 0.9765], ["O", 0.5435, 0.2094, 0.8074], ["O", 0.055, 0.2433, 0.6643], ["O", 0.1407, 0.1637, 0.4549], ["O", 0.564, 0.4989, 0.4819], ["O", 0.6387, 0.6398, 0.9782], ["Ga", 0.2323, 0.2958, 0.8709], ["O", 0.7365, 0.0436, 0.9424], ["Ga", 0.0986, 0.5708, 0.9171], ["O", 0.972, 0.0852, 0.5981], ["O", 0.0119, 0.9941, 0.7733], ["O", 0.9864, 0.6647, 0.952], ["Ga", 0.8488, 0.0693, 0.9014], ["O", 0.364, 0.3924, 0.9816], ["O", 0.9019, 0.8588, 0.6381], ["O", 0.7851, 0.6539, 0.7391], ["O", 0.3745, 0.3637, 0.4621], ["Ga", 0.9049, 0.813, 0.5042], ["Ga", 0.4629, 0.754, 0.8353], ["O", 0.8691, 0.2417, 0.9042], ["O", 0.994, 0.024, 0.5001], ["Ga", 0.439, 0.647, 0.5686], ["Ga", 0.7871, 0.8, 0.5956], ["Ga", 0.2469, 0.7395, 0.6643], ["O", 0.094, 0.3181, 0.8365], ["O", 0.047, 0.748, 0.5252], ["Ga", 0.5687, 0.1236, 0.5725], ["Ga", 0.8885, 0.3747, 0.5113], ["O", 0.1562, 0.4436, 0.6825], ["O", 0.7228, 0.1086, 0.5445], ["O", 0.4673, 0.7072, 0.6231], ["Ga", 0.1748, 0.0193, 0.7955], ["O", 0.723, 0.5138, 0.9113], ["Ga", 0.4646, 0.3933, 0.5161], ["Ga", 0.8438, 0.4948, 0.5897], ["O", 0.6019, 0.7238, 0.8727], ["O", 0.3213, 0.3421, 0.8218], ["O", 0.98, 0.2401, 0.5368], ["Ga", 0.2997, 0.2506, 0.7681], ["Ga", 0.6438, 0.0838, 0.7222], ["Ga", 0.1919, 0.5606, 0.7219], ["O", 0.1238, 0.2306, 0.7569], ["Ga", 0.1824, 0.7627, 0.5644], ["O", 0.8922, 0.8741, 0.4501], ["O", 0.3383, 0.7747, 0.8769], ["O", 0.3159, 0.1105, 0.8048], ["O", 0.9892, 0.4631, 0.475], ["Ga", 0.7413, 0.2555, 0.6474], ["Ga", 0.6592, 0.7826, 0.742], ["Ga", 0.6373, 0.5541, 0.8032], ["O", 0.1818, 0.1655, 0.9017], ["Ga", 0.4974, 0.3306, 0.8462], ["O", 0.4119, 0.8246, 0.9759], ["O", 0.6698, 0.3245, 0.8595], ["Ga", 0.8473, 0.0009, 0.7909], ["Ga", 0.7173, 0.2702, 0.8025], ["Ga", 0.8837, 0.697, 0.7856], ["Ga", 0.5015, 0.8839, 0.6404], ["Ga", 0.6788, 0.5958, 0.5179], ["O", 0.5594, 0.7829, 0.6951], ["Ga", 0.9826, 0.4093, 0.6794], ["O", 0.783, 0.8383, 0.7973], ["O", 0.1697, 0.9207, 0.5955], ["O", 0.2991, 0.1591, 0.6325], ["O", 0.7855, 0.6929, 0.4846], ["O", 0.57, 0.7033, 0.7861], ["Ga", 0.7051, 0.8563, 0.8519], ["Ga", 0.4981, 0.6381, 0.6764], ["Ga", 0.6585, 0.1783, 0.4962], ["O", 0.7911, 0.0122, 0.8501], ["Ga", 0.113, 0.1486, 0.511], ["O", 0.2418, 0.9185, 0.7533], ["Ga", 0.0399, 0.9582, 0.6311], ["O", 0.9493, 0.4526, 0.7371], ["Ga", 0.2374, 0.3228, 0.6476], ["O", 0.3448, 0.787, 0.5501], ["O", 0.7444, 0.9229, 0.7224], ["O", 0.6704, 0.8934, 0.6239], ["Ga", 0.4975, 0.3858, 0.7104], ["O", 0.7486, 0.1256, 0.7701], ["O", 0.5935, 0.2199, 0.619], ["O", 0.2468, 0.1319, 0.5414], ["O", 0.4061, 0.3062, 0.8942], ["O", 0.8297, 0.7642, 0.8865], ["O", 0.5945, 0.3196, 0.9518], ["O", 0.5582, 0.7126, 0.5312], ["O", 0.9642, 0.4892, 0.8883], ["O", 0.5364, 0.9183, 0.8367], ["O", 0.5272, 0.2365, 0.5276], ["O", 0.075, 0.9836, 0.6884], ["O", 0.9811, 0.4978, 0.5526], ["Ga", 0.7212, 0.3351, 0.9163], ["O", 0.2105, 0.4453, 0.9046], ["O", 0.4582, 0.0022, 0.5891], ["O", 0.8005, 0.5881, 0.822], ["Ga", 0.7689, 0.483, 0.7254], ["O", 0.8459, 0.316, 0.6045], ["O", 0.5758, 0.2379, 0.7049], ["Ga", 0.1922, 0.757, 0.8392], ["O", 0.0909, 0.7133, 0.8833], ["O", 0.7899, 0.2752, 0.4756], ["Ga", 0.5991, 0.6243, 0.9199], ["O", 0.17, 0.6815, 0.6172], ["O", 0.9649, 0.5184, 0.6333], ["O", 0.443, 0.4822, 0.563], ["O", 0.9916, 0.9745, 0.9068], ["Ga", 0.9496, 0.3333, 0.8634], ["O", 0.6303, 0.1334, 0.442], ["O", 0.1394, 0.6275, 0.4525], ["O", 0.4375, 0.5946, 0.9274], ["O", 0.5299, 0.9761, 0.4927], ["O", 0.5952, 0.5165, 0.6974], ["Ga", 0.3708, 0.4404, 0.9256], ["O", 0.8423, 0.8907, 0.5504]]}, "structure_after_r2scan": {"lattice_angstrom": [[10.9, 0.0, 0.0], [0.0, 10.9, 0.0], [0.0, 0.0, 31.847]], "sites_fractional": [["Ga", 0.9927, 0.0066, 0.4367], ["Ga", 0.2551, 0.252, 0.4294], ["Ga", 0.0301, 0.5174, 0.4207], ["Ga", 0.2451, 0.7408, 0.4271], ["Ga", 0.5074, 0.9995, 0.436], ["Ga", 0.7399, 0.239, 0.418], ["Ga", 0.4742, 0.4716, 0.4291], ["Ga", 0.7709, 0.7557, 0.4266], ["P", 0.1349, 0.3726, 0.3827], ["P", 0.3777, 0.1177, 0.3891], ["P", 0.1222, 0.8815, 0.3896], ["P", 0.3743, 0.6169, 0.3856], ["P", 0.619, 0.3783, 0.3832], ["P", 0.8829, 0.1211, 0.3849], ["P", 0.6228, 0.8692, 0.3893], ["P", 0.8788, 0.6219, 0.3832], ["Ga", 0.0025, 0.2502, 0.3421], ["Ga", 0.2491, 0.9996, 0.3449], ["Ga", 0.0032, 0.7564, 0.3433], ["Ga", 0.2528, 0.5004, 0.3406], ["Ga", 0.4958, 0.2444, 0.3431], ["Ga", 0.7482, 0.9955, 0.3441], ["Ga", 0.5, 0.7471, 0.3441], ["Ga", 0.7488, 0.5004, 0.3414], ["P", 0.125, 0.125, 0.2995], ["P", 0.375, 0.375, 0.2995], ["P", 0.125, 0.625, 0.2995], ["P", 0.375, 0.875, 0.2995], ["P", 0.625, 0.125, 0.2995], ["P", 0.875, 0.375, 0.2995], ["P", 0.625, 0.625, 0.2995], ["P", 0.875, 0.875, 0.2995], ["Ga", 0.0, 0.0, 0.2567], ["Ga", 0.25, 0.25, 0.2567], ["Ga", 0.0, 0.5, 0.2567], ["Ga", 0.25, 0.75, 0.2567], ["Ga", 0.5, 0.0, 0.2567], ["Ga", 0.75, 0.25, 0.2567], ["Ga", 0.5, 0.5, 0.2567], ["Ga", 0.75, 0.75, 0.2567], ["P", 0.125, 0.375, 0.2139], ["P", 0.375, 0.125, 0.2139], ["P", 0.125, 0.875, 0.2139], ["P", 0.375, 0.625, 0.2139], ["P", 0.625, 0.375, 0.2139], ["P", 0.875, 0.125, 0.2139], ["P", 0.625, 0.875, 0.2139], ["P", 0.875, 0.625, 0.2139], ["Ga", 0.0, 0.25, 0.1711], ["Ga", 0.25, 0.0, 0.1711], ["Ga", 0.0, 0.75, 0.1711], ["Ga", 0.25, 0.5, 0.1711], ["Ga", 0.5, 0.25, 0.1711], ["Ga", 0.75, 0.0, 0.1711], ["Ga", 0.5, 0.75, 0.1711], ["Ga", 0.75, 0.5, 0.1711], ["P", 0.125, 0.125, 0.1283], ["P", 0.375, 0.375, 0.1283], ["P", 0.125, 0.625, 0.1283], ["P", 0.375, 0.875, 0.1283], ["P", 0.625, 0.125, 0.1283], ["P", 0.875, 0.375, 0.1283], ["P", 0.625, 0.625, 0.1283], ["P", 0.875, 0.875, 0.1283], ["Ga", 0.0036, 0.001, 0.083], ["Ga", 0.2485, 0.246, 0.0808], ["Ga", 0.9968, 0.5029, 0.087], ["Ga", 0.2479, 0.7527, 0.0868], ["Ga", 0.4978, 0.006, 0.0823], ["Ga", 0.7463, 0.2502, 0.0847], ["Ga", 0.5007, 0.498, 0.0886], ["Ga", 0.7459, 0.7563, 0.0871], ["P", 0.1167, 0.3862, 0.0398], ["P", 0.375, 0.1215, 0.0314], ["P", 0.1276, 0.8666, 0.0397], ["P", 0.381, 0.6273, 0.0485], ["P", 0.618, 0.3803, 0.0439], ["P", 0.8721, 0.1271, 0.0387], ["P", 0.6352, 0.8854, 0.0415], ["P", 0.8642, 0.6245, 0.0469], ["Ga", 0.9418, 0.3064, 0.0064], ["Ga", 0.2787, 0.9493, 0.9923], ["Ga", 0.9779, 0.7465, 0.0031], ["Ga", 0.2542, 0.519, 0.0042], ["Ga", 0.4845, 0.289, 0.9949], ["Ga", 0.772, 0.9828, 0.9921], ["Ga", 0.5172, 0.7408, 0.0076], ["Ga", 0.7354, 0.5145, 0.0012], ["O", 0.1226, 0.3562, 0.5977], ["O", 0.3457, 0.4, 0.7476], ["Ga", 0.1365, 0.0081, 0.8979], ["Ga", 0.086, 0.1417, 0.7055], ["O", 0.291, 0.679, 0.8093], ["O", 0.4757, 0.994, 0.7497], ["O", 0.0935, 0.7169, 0.6999], ["O", 0.3068, 0.6189, 0.6918], ["Ga", 0.981, 0.2546, 0.5971], ["O", 0.4798, 0.0297, 0.6725], ["O", 0.7734, 0.3792, 0.6776], ["O", 0.4641, 0.5005, 0.8251], ["O", 0.7361, 0.4512, 0.5345], ["O", 0.201, 0.6269, 0.9615], ["Ga", 0.0028, 0.3772, 0.7777], ["O", 0.7426, 0.1122, 0.6723], ["Ga", 0.2639, 0.0462, 0.5859], ["Ga", 0.0563, 0.8522, 0.7331], ["O", 0.85, 0.3255, 0.8072], ["Ga", 0.3074, 0.7416, 0.9347], ["O", 0.8403, 0.4003, 0.9764], ["O", 0.1368, 0.507, 0.7723], ["Ga", 0.8661, 0.0563, 0.5447], ["Ga", 0.338, 0.984, 0.7125], ["Ga", 0.301, 0.5066, 0.796], ["O", 0.7344, 0.6429, 0.5791], ["Ga", 0.4346, 0.8375, 0.5059], ["O", 0.2615, 0.1428, 0.7144], ["Ga", 0.0697, 0.5801, 0.5057], ["O", 0.3608, 0.8284, 0.4546], ["O", 0.3696, 0.3495, 0.6603], ["Ga", 0.7479, 0.9476, 0.6628], ["O", 0.1523, 0.9286, 0.8447], ["O", 0.9944, 0.7581, 0.7767], ["Ga", 0.9374, 0.8115, 0.9188], ["Ga", 0.4492, 0.0526, 0.8032], ["O", 0.6422, 0.4186, 0.7657], ["Ga", 0.8124, 0.6, 0.874], ["O", 0.1872, 0.5802, 0.547], ["O", 0.3031, 0.8846, 0.6642], ["Ga", 0.4353, 0.1876, 0.6532], ["O", 0.2071, 0.9148, 0.9405], ["Ga", 0.0832, 0.5249, 0.5939], ["O", 0.8883, 0.8682, 0.9762], ["O", 0.508, 0.2109, 0.802], ["O", 0.0244, 0.2423, 0.6623], ["O", 0.1266, 0.1624, 0.4528], ["O", 0.5504, 0.4979, 0.4802], ["O", 0.628, 0.641, 0.9757], ["Ga", 0.2006, 0.3017, 0.8688], ["O", 0.7194, 0.0408, 0.9425], ["Ga", 0.0732, 0.5715, 0.917], ["O", 0.9478, 0.0843, 0.596], ["O", 0.9837, 0.0121, 0.7737], ["O", 0.964, 0.6639, 0.9514], ["Ga", 0.826, 0.0721, 0.9006], ["O", 0.3487, 0.3919, 0.9805], ["O", 0.8725, 0.8595, 0.6355], ["O", 0.7399, 0.6566, 0.7346], ["O", 0.3623, 0.3632, 0.4593], ["Ga", 0.8879, 0.8094, 0.5024], ["Ga", 0.4414, 0.7568, 0.8344], ["O", 0.836, 0.2457, 0.8998], ["O", 0.9747, 0.0259, 0.4984], ["Ga", 0.4109, 0.6447, 0.565], ["Ga", 0.7598, 0.7998, 0.593], ["Ga", 0.2206, 0.7391, 0.6609], ["O", 0.0631, 0.3258, 0.8338], ["O", 0.033, 0.7473, 0.5215], ["Ga", 0.5437, 0.1182, 0.5681], ["Ga", 0.8765, 0.3793, 0.5094], ["O", 0.1256, 0.4437, 0.68], ["O", 0.7042, 0.1082, 0.5431], ["O", 0.434, 0.7059, 0.6197], ["Ga", 0.1453, 0.01, 0.7948], ["O", 0.6985, 0.5124, 0.9058], ["Ga", 0.448, 0.3927, 0.5135], ["Ga", 0.8211, 0.4949, 0.5867], ["O", 0.5795, 0.7263, 0.8711], ["O", 0.2875, 0.3452, 0.8188], ["O", 0.9641, 0.2433, 0.535], ["Ga", 0.2633, 0.2523, 0.7657], ["Ga", 0.6122, 0.0831, 0.7197], ["Ga", 0.1589, 0.5636, 0.7185], ["O", 0.0904, 0.2471, 0.7526], ["Ga", 0.1597, 0.7639, 0.5625], ["O", 0.884, 0.8696, 0.448], ["O", 0.3254, 0.7789, 0.8794], ["O", 0.2817, 0.1102, 0.8016], ["O", 0.9823, 0.4616, 0.473], ["Ga", 0.7142, 0.2552, 0.6431], ["Ga", 0.6172, 0.7887, 0.7388], ["Ga", 0.606, 0.5561, 0.7993], ["O", 0.1485, 0.1697, 0.8981], ["Ga", 0.4624, 0.331, 0.8412], ["O", 0.3996, 0.8259, 0.9755], ["O", 0.6347, 0.325, 0.8539], ["Ga", 0.8204, 0.0073, 0.7911], ["Ga", 0.6855, 0.2733, 0.7982], ["Ga", 0.8414, 0.7043, 0.7792], ["Ga", 0.4718, 0.883, 0.6382], ["Ga", 0.6596, 0.5974, 0.5164], ["O", 0.5227, 0.7814, 0.691], ["Ga", 0.9522, 0.4103, 0.6771], ["O", 0.7473, 0.847, 0.7947], ["O", 0.142, 0.9204, 0.5934], ["O", 0.272, 0.1578, 0.6299], ["O", 0.7679, 0.6922, 0.4827], ["O", 0.536, 0.7064, 0.7836], ["Ga", 0.6792, 0.8608, 0.8505], ["Ga", 0.4663, 0.6344, 0.6724], ["Ga", 0.6483, 0.1866, 0.4952], ["O", 0.7644, 0.016, 0.8495], ["Ga", 0.0931, 0.1507, 0.5089], ["O", 0.2083, 0.9159, 0.7503], ["Ga", 0.0118, 0.9568, 0.6292], ["O", 0.9147, 0.4594, 0.7336], ["Ga", 0.2071, 0.3188, 0.647], ["O", 0.3201, 0.787, 0.5464], ["O", 0.7059, 0.9244, 0.7182], ["O", 0.6409, 0.8912, 0.6207], ["Ga", 0.4652, 0.3835, 0.7086], ["O", 0.7181, 0.1268, 0.7678], ["O", 0.5665, 0.2165, 0.615], ["O", 0.2279, 0.1258, 0.5383], ["O", 0.3765, 0.3064, 0.8903], ["O", 0.8072, 0.7674, 0.8844], ["O", 0.57, 0.3183, 0.9474], ["O", 0.535, 0.7111, 0.5291], ["O", 0.94, 0.496, 0.8843], ["O", 0.508, 0.9221, 0.8344], ["O", 0.5102, 0.2364, 0.5245], ["O", 0.0383, 0.9833, 0.6873], ["O", 0.9615, 0.5033, 0.5502], ["Ga", 0.6876, 0.3359, 0.9095], ["O", 0.1864, 0.4477, 0.9044], ["O", 0.4319, 0.9993, 0.5862], ["O", 0.768, 0.5945, 0.8179], ["Ga", 0.7337, 0.4854, 0.7207], ["O", 0.8209, 0.3152, 0.6009], ["O", 0.5437, 0.2359, 0.7024], ["Ga", 0.1839, 0.7605, 0.8458], ["O", 0.0686, 0.7152, 0.8836], ["O", 0.7795, 0.2791, 0.4737], ["Ga", 0.5797, 0.6246, 0.9187], ["O", 0.1404, 0.6821, 0.6144], ["O", 0.9382, 0.5176, 0.6306], ["O", 0.4255, 0.4807, 0.5602], ["O", 0.9682, 0.9759, 0.9048], ["Ga", 0.919, 0.3397, 0.8605], ["O", 0.6243, 0.131, 0.4416], ["O", 0.1352, 0.6254, 0.4506], ["O", 0.4183, 0.5916, 0.9257], ["O", 0.5146, 0.9791, 0.4935], ["O", 0.5628, 0.5126, 0.6929], ["Ga", 0.3501, 0.4369, 0.9245], ["O", 0.823, 0.8875, 0.5481]]}, "definitions": "The barrier for holes is the channel's valence edge less the insulator's, and that for electrons is the insulator's conduction edge less the channel's. By our own rule, the glass's valence edge passes over one filled level for every 20 anions, which in oxides usually puts it 0.2 to 0.7 eV under the highest, and with nitrogen can put it further. Its conduction edge passes over up to as many empty levels that are spread over fewer than ten atoms.", "run_times": ["r²SCAN and HSE06 on the channel's crystal in our DFT code (8 atoms): 15 s on 16 vCPUs (AMD EPYC).", "melt, quench and vibrations of the glass with PET-MAD, 6 runs (125 atoms): 2,142 to 2,286 s each on 4 vCPUs (AMD EPYC).", "r²SCAN relaxation of the glass in our DFT code, 6 runs (125 atoms): 135 to 645 s each on 16 vCPUs (AMD EPYC, Intel Xeon).", "levels of the glass in our DFT code, once with HSE06 and twice with dielectric-dependent PBE0, 6 runs (125 atoms): 434 to 827 s each on 16 vCPUs (AMD EPYC).", "melt and quench of the insulator on the channel with PET-MAD, 10 runs (245 atoms): 880 to 1,503 s each on 16 vCPUs (AMD EPYC, Intel Xeon).", "r²SCAN relaxation of the stack in our DFT code, 10 runs (245 atoms): 191 to 496 s each on 16 vCPUs (AMD EPYC, Intel Xeon)."]}